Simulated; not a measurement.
{"series": "Kinks in the B step (close-packed, with a triangular microfacet) on Al(111)", "what_changes": "the kinks' spacing", "about": "These values are gathered from the members' own records, and the series may have further members that aren't given here. A pair of members is compared in the methods that have both. The methods disagree on it if two put it in opposite orders, each by more than any stated margin, and it's otherwise too close to tell if one is within that margin. Signs are counted likewise. A percentage is null where the mean size is within the margin. Agreement between methods doesn't show that they're right.", "quantities": [{"quantity": "the kink's energy, in meV", "methods_and_checks": ["Single points in VASP on PBEsol's structures, each stretched to the method's own bulk lattice, at 0 K and with no reconstruction. The slabs are about 24 Å thick, with 0.6 eV of smearing. The k-mesh is about 1.4 times as dense each way as our usual one. The method missed our check against ten measured kink energies: r²SCAN+rVV10 was within about 35% on Cu, Ag and Ni, up to 53% high on Pt, and far off on Pb. It was far off on TiN too, in a comparison that isn't like for like."], "members": [{"member": "7.1 Å", "note": "A numerical check moves PBEsol's 75 meV by 9 meV, so the values may be off by about as much.", "r²SCAN+rVV10": 81.0, "PBEsol": 75.0, "RPBE": 53.0, "LDA": 68.0}, {"member": "9.9 Å", "r²SCAN+rVV10": 80.0, "PBEsol": 72.0, "RPBE": 51.0, "LDA": 66.0}, {"member": "12.8 Å", "note": "A numerical check moves PBEsol's 63 meV by 9 meV, so the values may be off by about as much.", "r²SCAN+rVV10": 68.0, "PBEsol": 63.0, "RPBE": 45.0, "LDA": 58.0}], "agreement": {"margin": 15.0, "all methods": {"on_each_member's_sign": {"agree": 3, "disagree": 0}, "on_each_pair's_order": {"agree": 0, "disagree": 0, "too_close_to_tell": 3}}, "PBEsol against r²SCAN+rVV10": {"on_each_member's_sign": {"agree": 3, "disagree": 0}, "on_each_pair's_order": {"agree": 0, "disagree": 0, "too_close_to_tell": 3}, "mean_difference": -6.33, "mean_absolute_difference_as_percent_of_the_mean_size": 8.3, "mean_absolute_difference_in_changes_between_members_as_percent_of_their_mean_size": null}, "RPBE against r²SCAN+rVV10": {"on_each_member's_sign": {"agree": 3, "disagree": 0}, "on_each_pair's_order": {"agree": 0, "disagree": 0, "too_close_to_tell": 3}, "mean_difference": -26.7, "mean_absolute_difference_as_percent_of_the_mean_size": 34.9, "mean_absolute_difference_in_changes_between_members_as_percent_of_their_mean_size": null}, "LDA against r²SCAN+rVV10": {"on_each_member's_sign": {"agree": 3, "disagree": 0}, "on_each_pair's_order": {"agree": 0, "disagree": 0, "too_close_to_tell": 3}, "mean_difference": -12.3, "mean_absolute_difference_as_percent_of_the_mean_size": 16.2, "mean_absolute_difference_in_changes_between_members_as_percent_of_their_mean_size": null}}}]}